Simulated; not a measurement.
{"material": "SnSe₂ on WTe₂", "family": "stacked monolayers of unlike semiconductors", "design": {"first": "WTe2", "second": "SnSe2"}, "what": "The band offsets of one monolayer on another. The barrier for an electron is the second sheet's conduction edge less the first's, and for a hole the first's valence edge less the second's. Where a sheet's two faces are of different elements, the one named last faces the other sheet. A polar sheet's free structure may be given either way up. No sheet's stability was tested. Structures are Cartesian, in Å.", "method": "Each free sheet is relaxed in r²SCAN+rVV10 within its structure type, after a rough relaxation in PBEsol. Its band edges against the vacuum are HSE06's, with r²SCAN's shift by spin–orbit coupling. A slightly strained common cell, relaxed in r²SCAN+rVV10, adds the dipole that joining makes. It stands for a twisted or incommensurate stack, on which the spacing and binding depend. The sheets' mixing of states and screening of each other are left out, as are excitons, and an alloy is one ordered cell. All is in VASP, without spin polarisation.", "check_against_measurements": {"summary": "No barrier for electrons was scored against a measurement in this family. Five between dichalcogenides of Mo, W or Pt were missed by 0.07 eV on average (Baranowski 2017, Li 2021, Catanzaro 2023, Zhao 2024, Zhang 2025). The one that was found for another sheet, from MoS₂ into BN, is converted from two measurements for holes that disagree (Xing 2020, Huberich 2026), and the calculation is 1.3 eV under their mean. The barrier for holes failed its check, mostly through doubtful measurements that it missed by up to 2.8 eV, as from WSe₂ into SnS₂ (Zribi 2019). It was 0.4 to 0.5 eV too small into BN from three dichalcogenides (Ulstrup 2019, Sushko 2020, Magorrian 2022), and 0.4 too large from MoSe₂ into PbI₂ (Xiao 2020). From WS₂ into GaS it is 0.97 eV, against 0.58 for stoichiometric GaS and 0.92 for a sulphur-poor film (Lu 2021). The least change below is a guess from those misses. No binding energy was checked.", "properties": {"barrier for electrons": {"bar": "unchecked", "least_change_taken_as_resolved": "0.6 eV"}}, "failed": {"barrier for holes": "an error in a change of 1.12 eV, against a bar of 0.35 and 1.07 for predicting no change, mostly through three doubtful measurements among nine"}}, "warnings": ["This is the prismatic form of WTe₂. The monolayer that is grown has the distorted 1T′ structure instead, with a far smaller gap (Tang et al., arXiv:1703.03151)."], "caution": "Some of these results are doubtful; see the notes after them.", "first": {"name": "WTe2", "formula": "WTe2", "structure_type": "trigonal prisms, like MoS₂", "edges_against_the_facing_vacuum_eV": {"r2SCAN": {"valence": -4.834, "conduction": -3.668}, "HSE06": {"valence": -4.999, "conduction": -3.532}, "HSE06_with_spin_orbit_shift": {"valence": -4.718, "conduction": -3.578}}, "edges_in_this_cell's_zone": ["K", "K"], "gap_eV": 1.139, "least_direct_gap_eV": 1.139, "vacuum_rise_from_far_to_facing_side_eV": -0.0, "before_relaxing": {"symbols": ["Te", "W", "Te"], "cell": [[3.6025, 0.0, 0.0], [-1.80125, 3.119857, 0.0], [0.0, 0.0, 17.598054]], "positions": [[-0.0, 2.079904, 7.0], [0.0, 0.0, 8.799027], [-0.0, 2.079904, 10.598054]]}, "relaxed": {"symbols": ["Te", "W", "Te"], "cell": [[3.541878, 0.0, 0.0], [-1.770939, 3.067357, 0.0], [0.0, 0.0, 17.598324]], "positions": [[-0.0, 2.044904, 7.0], [-0.0, 0.0, 8.799162], [-0.0, 2.044904, 10.598324]]}}, "second": {"name": "SnSe2", "formula": "SnSe2", "structure_type": "octahedra, like CdI₂", "edges_against_the_facing_vacuum_eV": {"r2SCAN": {"valence": -6.34, "conduction": -5.214}, "HSE06": {"valence": -6.574, "conduction": -5.08}, "HSE06_with_spin_orbit_shift": {"valence": -6.52, "conduction": -5.068}}, "edges_in_this_cell's_zone": ["Γ", "M"], "gap_eV": 1.452, "least_direct_gap_eV": 1.83, "vacuum_rise_from_far_to_facing_side_eV": -0.0, "before_relaxing": {"symbols": ["Se", "Sn", "Se"], "cell": [[3.7037, 0.0, 0.0], [-1.85185, 3.207498, 0.0], [0.0, 0.0, 16.922763]], "positions": [[-0.0, 2.138332, 7.0], [0.0, 0.0, 8.461381], [1.85185, 1.069166, 9.922763]]}, "relaxed": {"symbols": ["Se", "Sn", "Se"], "cell": [[3.819432, 0.0, 0.0], [-1.909716, 3.307725, 0.0], [0.0, 0.0, 17.158352]], "positions": [[-0.0, 2.20515, 7.0], [-0.0, 0.0, 8.579176], [1.909716, 1.102575, 10.158352]]}}, "alignment": "type III, with the conduction edge of SnSe₂ 0.01 eV below the valence edge of WTe₂", "barriers_from_first_into_second_eV": {"electron": -1.146, "hole": 1.459}, "stack": {"principal_strains": [[-0.0052, -0.0052], [0.0053, 0.0053]], "spacing_A": 3.681, "rigid_binding_meV_per_A2": 15.26, "rise_of_second_sheet_by_the_dipole_eV": 0.343, "before_relaxing": {"symbols": ["Te", "W", "Te", "Te", "W", "Te", "Te", "W", "Te", "Te", "W", "Te", "Te", "W", "Te", "Te", "W", "Te", "Te", "W", "Te", "Te", "W", "Te", "Te", "W", "Te", "Te", "W", "Te", "Te", "W", "Te", "Te", "W", "Te", "Te", "W", "Te", "Te", "W", "Te", "Te", "W", "Te", "Te", "W", "Te", "Te", "W", "Te", "Te", "W", "Te", "Te", "W", "Te", "Se", "Sn", "Se", "Se", "Sn", "Se", "Se", "Sn", "Se", "Se", "Sn", "Se", "Se", "Sn", "Se", "Se", "Sn", "Se", "Se", "Sn", "Se", "Se", "Sn", "Se", "Se", "Sn", "Se", "Se", "Sn", "Se", "Se", "Sn", "Se", "Se", "Sn", "Se", "Se", "Sn", "Se", "Se", "Sn", "Se", "Se", "Sn", "Se", "Se", "Sn", "Se"], "cell": [[15.35842, 0.0, 0.0], [7.67921, 13.300781, 0.0], [0.0, 0.0, 24.185676]], "positions": [[13.741745, 3.733552, 7.0], [15.762589, 3.500206, 8.799162], [13.741745, 3.733552, 10.598324], [10.508394, 2.33347, 7.0], [12.529238, 2.100123, 8.799162], [10.508394, 2.33347, 10.598324], [7.275042, 0.933388, 7.0], [9.295886, 0.700041, 8.799162], [7.275042, 0.933388, 10.598324], [17.379266, 8.63384, 7.0], [19.40011, 8.400493, 8.799162], [17.379266, 8.63384, 10.598324], [14.145914, 7.233758, 7.0], [16.166758, 7.000411, 8.799162], [14.145914, 7.233758, 10.598324], [10.912563, 5.833676, 7.0], [12.933407, 5.600329, 8.799162], [10.912563, 5.833676, 10.598324], [7.679211, 4.433594, 7.0], [9.700055, 4.200247, 8.799162], [7.679211, 4.433594, 10.598324], [4.445859, 3.033511, 7.0], [6.466703, 2.800164, 8.799162], [4.445859, 3.033511, 10.598324], [1.212508, 1.633429, 7.0], [3.233352, 1.400082, 8.799162], [1.212508, 1.633429, 10.598324], [13.337576, 0.233347, 7.0], [0.0, 0.0, 8.799162], [13.337576, 0.233347, 10.598324], [17.783435, 12.134046, 7.0], [19.804279, 11.900699, 8.799162], [17.783435, 12.134046, 10.598324], [14.550083, 10.733964, 7.0], [16.570927, 10.500617, 8.799162], [14.550083, 10.733964, 10.598324], [11.316731, 9.333881, 7.0], [13.337576, 9.100534, 8.799162], [11.316731, 9.333881, 10.598324], [8.08338, 7.933799, 7.0], [10.104224, 7.700452, 8.799162], [8.08338, 7.933799, 10.598324], [4.850028, 6.533717, 7.0], [6.870872, 6.30037, 8.799162], [4.850028, 6.533717, 10.598324], [16.975097, 5.133635, 7.0], [3.637521, 4.900288, 8.799162], [16.975097, 5.133635, 10.598324], [11.7209, 12.834087, 7.0], [13.741745, 12.60074, 8.799162], [11.7209, 12.834087, 10.598324], [8.487549, 11.434005, 7.0], [10.508393, 11.200658, 8.799162], [8.487549, 11.434005, 10.598324], [20.612617, 10.033922, 7.0], [7.275041, 9.800575, 8.799162], [20.612617, 10.033922, 10.598324], [7.98921, 9.037187, 17.185676], [6.069408, 10.145586, 15.6065], [6.069408, 7.928789, 14.027324], [11.828815, 9.037187, 17.185676], [9.909013, 10.145586, 15.6065], [9.909013, 7.928789, 14.027324], [15.66842, 9.037187, 17.185676], [13.748618, 10.145586, 15.6065], [13.748618, 7.928789, 14.027324], [19.508025, 9.037187, 17.185676], [17.588223, 10.145586, 15.6065], [17.588223, 7.928789, 14.027324], [6.069408, 5.711992, 17.185676], [4.149605, 6.82039, 15.6065], [4.149605, 4.603594, 14.027324], [9.909013, 5.711992, 17.185676], [7.98921, 6.82039, 15.6065], [7.98921, 4.603594, 14.027324], [13.748618, 5.711992, 17.185676], [11.828815, 6.82039, 15.6065], [11.828815, 4.603594, 14.027324], [17.588223, 5.711992, 17.185676], [15.66842, 6.82039, 15.6065], [15.66842, 4.603594, 14.027324], [4.149605, 2.386797, 17.185676], [2.229803, 3.495195, 15.6065], [2.229803, 1.278398, 14.027324], [7.98921, 2.386797, 17.185676], [6.069408, 3.495195, 15.6065], [6.069408, 1.278398, 14.027324], [11.828815, 2.386797, 17.185676], [9.909013, 3.495195, 15.6065], [9.909013, 1.278398, 14.027324], [15.66842, 2.386797, 17.185676], [13.748618, 3.495195, 15.6065], [13.748618, 1.278398, 14.027324], [9.909013, 12.362383, 17.185676], [0.31, 0.17, 15.6065], [7.98921, 11.253984, 14.027324], [13.748618, 12.362383, 17.185676], [4.149605, 0.17, 15.6065], [11.828815, 11.253984, 14.027324], [17.588223, 12.362383, 17.185676], [7.98921, 0.17, 15.6065], [15.66842, 11.253984, 14.027324], [21.427828, 12.362383, 17.185676], [11.828815, 0.17, 15.6065], [19.508025, 11.253984, 14.027324]]}, "relaxed": {"symbols": ["Te", "W", "Te", "Te", "W", "Te", "Te", "W", "Te", "Te", "W", "Te", "Te", "W", "Te", "Te", "W", "Te", "Te", "W", "Te", "Te", "W", "Te", "Te", "W", "Te", "Te", "W", "Te", "Te", "W", "Te", "Te", "W", "Te", "Te", "W", "Te", "Te", "W", "Te", "Te", "W", "Te", "Te", "W", "Te", "Te", "W", "Te", "Te", "W", "Te", "Te", "W", "Te", "Se", "Sn", "Se", "Se", "Sn", "Se", "Se", "Sn", "Se", "Se", "Sn", "Se", "Se", "Sn", "Se", "Se", "Sn", "Se", "Se", "Sn", "Se", "Se", "Sn", "Se", "Se", "Sn", "Se", "Se", "Sn", "Se", "Se", "Sn", "Se", "Se", "Sn", "Se", "Se", "Sn", "Se", "Se", "Sn", "Se", "Se", "Sn", "Se", "Se", "Sn", "Se"], "cell": [[15.35842, 0.0, 0.0], [7.67921, 13.300781, 0.0], [0.0, 0.0, 24.452743]], "positions": [[13.741838, 3.733453, 7.00136], [15.761569, 3.50243, 8.808941], [13.742067, 3.733124, 10.622476], [10.509361, 2.333525, 7.001003], [12.530704, 2.099645, 8.809026], [10.510886, 2.337031, 10.617484], [7.27568, 0.932875, 7.000719], [9.297942, 0.700629, 8.808731], [7.280258, 0.93236, 10.617915], [17.379576, 8.634554, 7.000759], [19.401215, 8.400184, 8.808477], [17.377825, 8.639458, 10.611132], [14.146163, 7.233204, 7.000837], [16.169019, 6.999785, 8.806586], [14.148625, 7.229025, 10.612016], [10.91278, 5.834175, 7.000923], [12.932306, 5.598349, 8.808415], [10.910197, 5.836723, 10.620664], [7.679021, 4.433587, 7.000521], [9.701435, 4.201681, 8.806886], [7.676776, 4.432237, 10.607208], [4.445496, 3.033077, 7.001288], [6.465867, 2.79694, 8.806998], [4.445634, 3.030715, 10.621371], [1.212582, 1.634352, 7.00047], [3.231823, 1.400626, 8.80918], [1.207434, 1.635517, 10.615712], [13.336835, 0.232919, 7.000456], [-0.000905, 0.000508, 8.804054], [13.335971, 0.227605, 10.616178], [17.783807, 12.134374, 7.001251], [19.803359, 11.898044, 8.809157], [17.783146, 12.135271, 10.623285], [14.549653, 10.733921, 7.001127], [16.569335, 10.503827, 8.807765], [14.545976, 10.731622, 10.617344], [11.31682, 9.333802, 7.001177], [13.336484, 9.098888, 8.808039], [11.317305, 9.332869, 10.622705], [8.08366, 7.934217, 7.001234], [10.10396, 7.701117, 8.809568], [8.083679, 7.934023, 10.621734], [4.849961, 6.533833, 7.000911], [6.869169, 6.3023, 8.807801], [4.849013, 6.53269, 10.621886], [16.975897, 5.133382, 7.001023], [3.639496, 4.899909, 8.809396], [16.979741, 5.134878, 10.619798], [11.721288, 12.834679, 7.001276], [13.741884, 12.601161, 8.808794], [11.72096, 12.837436, 10.620596], [8.488471, 11.433569, 7.0], [10.512301, 11.201252, 8.807959], [8.492225, 11.43601, 10.608704], [20.613027, 10.033638, 7.00134], [7.2758, 9.799873, 8.808259], [20.614171, 10.032745, 10.620906], [7.990036, 9.036167, 17.450149], [6.068173, 10.145559, 15.877166], [6.069754, 7.929365, 14.295478], [11.827761, 9.037474, 17.451933], [9.909432, 10.144369, 15.87881], [9.910124, 7.927195, 14.293631], [15.669286, 9.037267, 17.4502], [13.74642, 10.144247, 15.877776], [13.746627, 7.935742, 14.30237], [19.508271, 9.037946, 17.448479], [17.586687, 10.147829, 15.87878], [17.589221, 7.922672, 14.303442], [6.069318, 5.712066, 17.44942], [4.148207, 6.819183, 15.876776], [4.148324, 4.606984, 14.294763], [9.910703, 5.712298, 17.451192], [7.988648, 6.821335, 15.87807], [7.993307, 4.604836, 14.307], [13.748846, 5.713045, 17.44885], [11.826116, 6.82101, 15.877963], [11.830804, 4.601388, 14.296445], [17.587384, 5.710496, 17.451546], [15.668444, 6.819703, 15.879852], [15.665006, 4.601263, 14.29671], [4.14989, 2.388382, 17.451457], [2.229388, 3.495763, 15.878553], [2.236461, 1.275458, 14.299217], [7.988969, 2.386512, 17.450252], [6.066789, 3.494001, 15.879325], [6.06575, 1.280449, 14.298239], [11.827668, 2.386232, 17.448899], [9.908286, 3.4957, 15.87915], [9.904523, 1.273872, 14.297507], [15.670364, 2.386152, 17.450091], [13.747689, 3.495046, 15.875516], [13.750961, 1.283681, 14.2994], [9.908829, 12.361806, 17.449875], [0.308492, 0.170286, 15.880173], [7.983797, 11.252554, 14.305463], [13.749193, 12.362148, 17.447456], [4.147718, 0.171095, 15.876378], [11.82805, 11.252582, 14.296091], [17.589253, 12.361963, 17.452743], [7.990234, 0.169936, 15.877609], [15.673562, 11.254056, 14.298106], [21.427277, 12.363829, 17.450704], [11.826735, 0.168327, 15.878226], [19.508998, 11.256559, 14.294962]]}}, "notes_on_the_results": {"warnings": ["Whatever its alignment is said to be, the junction has next to no gap, by HSE06's or r²SCAN's edges or at the k-points of the strained stack. Electrons can then cross between the sheets, which the stack's coarse k-mesh counts badly, so the dipole, the barriers and the type of alignment are unreliable."]}, "run_times": ["r²SCAN+rVV10 relaxation of a free sheet in VASP, on 9×9 k-points (3 atoms): 290 s on 16 vCPUs (Intel Xeon).", "r²SCAN and HSE06 bands of a free sheet in VASP, on 18×18 k-points (3 atoms): 364 s on 16 vCPUs (AMD EPYC).", "r²SCAN bands of a free sheet with spin–orbit coupling in VASP, on 36×36 k-points (3 atoms): 452 s on 16 vCPUs (AMD EPYC).", "r²SCAN+rVV10 relaxation of a free sheet in VASP, on 8×8 k-points (3 atoms): 211 s on 16 vCPUs (AMD EPYC).", "r²SCAN and HSE06 bands of a free sheet in VASP, on 12×12 k-points (3 atoms): 139 s on 16 vCPUs (Intel Xeon).", "r²SCAN bands of a free sheet with spin–orbit coupling in VASP, on 24×24 k-points (3 atoms): 206 s on 16 vCPUs (AMD EPYC).", "r²SCAN+rVV10 search for the stack's spacing in VASP, on 2×2 k-points (105 atoms): 7,197 s on 60 vCPUs (Intel Xeon).", "r²SCAN+rVV10 relaxation of the stack in VASP, on 2×2 k-points (105 atoms): 3,920 s on 60 vCPUs (AMD EPYC).", "r²SCAN+rVV10 energy and dipole of the stack in VASP, on 2×2 k-points (105 atoms): 1,409 s on 60 vCPUs (AMD EPYC).", "r²SCAN+rVV10 energy and dipole of the stack's lower sheet in VASP, on 2×2 k-points (57 atoms): 791 s on 60 vCPUs (Intel Xeon).", "r²SCAN+rVV10 energy and dipole of the stack's upper sheet in VASP, on 2×2 k-points (48 atoms): 1,025 s on 60 vCPUs (Intel Xeon)."]}